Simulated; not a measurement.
{"formula": "Fe6NiPt5", "space_group": "Immm", "property": "band gap", "method": {"name": "HSE06, without phonons or spin–orbit coupling", "program": "dft", "known_error": "In our tests HSE06 closed several narrow gaps, of up to 0.3 eV, and an optical one of 0.75 eV. A zero can also be false where the real crystal has a lower symmetry."}, "notes": ["The remaining notes are on the crystal's structure and ground state.", "r²SCAN puts the magnetic metals Cr, Fe and Co too low in energy beside many of their compounds, so one that has been made can seem unstable, most of all where that element is among its competing phases.", "r²SCAN can give a metal moments that are too large, or that the real one lacks, and can choose the wrong order."], "structure": {"cell": {"a": 3.809, "b": 7.429, "c": 11.453}, "sites": [["Fe", "4g", 0, 0.2462, 0], ["Fe", "8l", 0, 0.2527, 0.3363], ["Ni", "2b", 0, 0.5, 0.5], ["Pt", "2c", 0.5, 0.5, 0], ["Pt", "4i", 0, 0, 0.1601], ["Pt", "4j", 0.5, 0, 0.3313]], "relaxed_in": "r²SCAN", "starting_structure": "a calculated one from the Alexandria database"}, "values": {"band_gap_eV": 0.0}, "ground_state": {"method": "r²SCAN", "program": "dft", "energy_above_hull_meV_per_atom": 8, "band_gap_eV": 0.0, "band_gap_with_spin_orbit_eV": 0.0, "magnetic_order": "ferromagnetic"}, "notes_on_the_results": {"notes": ["Neither spin has a gap at the Fermi level in HSE06."]}, "run_times": {"this_property": ["HSE06 single point with band energies (12 atoms, 128 k-points, bands at 11 k-points, spin-polarised): 3.5 min on 16 vCPUs (AMD EPYC).", "HSE06 single point (12 atoms, 128 k-points, spin-polarised): 2.0 min on 16 vCPUs (AMD EPYC).", "Together these used 89 vCPU-minutes."]}}